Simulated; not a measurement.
{"formula": "LiV2O5", "space_group": "Pmn2_1", "property": "dielectric response", "method": {"name": "r²SCAN+U (U = 1 eV on V) finite displacements for the vibrations and the Born charges, by forces and Berry phases, and HSE06 perturbation theory for the electronic permittivity, at 0 K, in its magnetic order and averaged over that order's domains", "program": "dft", "known_error": "In our tests of this method on magnetic insulators in which HSE06 gave a value, most of them with a U, the electronic permittivity was typically 5% from the measured one (12 crystals, whose mean errors reached 10%), and the static one typically 7% (15, many measured at room temperature, whose mean errors reached 21%)."}, "notes": ["Perturbation theory here doesn't take r²SCAN with spin, so the electronic permittivity is HSE06's, on the same structure.", "The indices and the reflectance, at normal incidence, hold well below the gap and above the vibrations, and the polarisability is by Clausius and Mossotti's relation. A single permittivity is a mean over directions, and the single index and the reflectance follow from the mean electronic permittivity. The principal indices are listed lowest first, and the birefringence is their spread.", "Tensors have x along a and y in the plane of a and b, and a Born tensor is that of the atom at its site's listed position, with a row for each direction of the field. An element's sites are numbered in the structure's order.", "The listed frequencies are harmonic, at Γ and transverse, with each degenerate set given once. Stability away from Γ wasn't calculated.", "The static permittivity is for a cell that keeps its shape, so it leaves out any part from a piezoelectric strain.", "The remaining notes are on the crystal's structure and ground state.", "r²SCAN+U can choose the wrong magnetic order, or give one to a crystal that really has none.", "A U can give moments to a compound with one d electron that really has none, as it does the metal SrVO₃, and VO₂, whose ions really pair."], "caution": "Some of these results are doubtful; see the notes after them.", "values": {"static_permittivity": 11.7, "electronic_permittivity": 4.11, "ionic_permittivity": 7.63, "refractive_index": 2.03, "principal_refractive_indices": [1.845, 2.02, 2.201], "birefringence": 0.356, "reflectance_below_the_gap": 0.115, "electronic_polarisability_Å3_per_formula_unit": 11.5, "static_permittivity_tensor": [[14.9, 0, 0], [0, 7.56, 0], [0, 0, 12.7]], "electronic_permittivity_tensor": [[4.08, 0, 0], [0, 3.4, 0], [0, 0, 4.84]], "born_charges_e": [{"site": "Li", "mean": 1.22, "tensor": [[1.15, 0, 0], [0, 1.47, 0.05], [0, 0.08, 1.05]]}, {"site": "V1", "mean": 3.29, "tensor": [[3.74, 0, 0], [0, 3.2, -0.24], [0, -1.23, 2.94]]}, {"site": "V2", "mean": 4.17, "tensor": [[5.22, 0, 0], [0, 3.01, -0.34], [0, -0.16, 4.28]]}, {"site": "O1", "mean": -1.4, "tensor": [[-0.88, 0, 0], [0, -2.6, 0.24], [0, -0.1, -0.73]]}, {"site": "O2", "mean": -1.08, "tensor": [[-0.56, 0, 0], [0, -2.21, 0.03], [0, 0.41, -0.48]]}, {"site": "O3", "mean": -2.5, "tensor": [[-4.12, 0, 0], [0, -0.84, 0.31], [0, 1.05, -2.53]]}, {"site": "O4", "mean": -2.32, "tensor": [[-3.5, 0, 0], [0, -0.95, -0.16], [0, -0.85, -2.51]]}, {"site": "O5", "mean": -1.38, "tensor": [[-1.04, 0, 0], [0, -1.08, 0.32], [0, 0.91, -2.01]]}], "infrared_active_frequencies_cm-1": [72, 101, 131, 144, 163, 170, 171, 195, 197, 221, 240, 246, 272, 289, 313, 315, 331, 347, 364, 373, 400, 412, 428, 451, 469, 500, 529, 547, 594, 637, 706, 722, 741, 953, 958, 1021, 1027], "permittivity_that_each_adds": [0.07, 0.03, 0.83, 0.02, 1.24, 0.02, 1.26, 0.46, 0.02, 0.23, 0.02, 0.07, 0.0, 0.14, 0.0, 0.14, 0.06, 0.12, 0.02, 0.13, 0.03, 0.11, 0.0, 0.0, 0.1, 0.8, 0.0, 0.2, 1.24, 0.01, 0.0, 0.04, 0.01, 0.0, 0.11, 0.07, 0.0], "other_optical_frequencies_cm-1": [60, 139, 168, 239, 248, 349, 585, 709], "highest_polar_longitudinal_frequency_cm-1": 1079}, "measured": ["Measured on LiV2O5 (orthorhombic layered, Pnma): highest zone-centre phonon 989 cm⁻¹ (single crystal, polarized micro-Raman)."], "structure": {"cell": {"a": 3.522, "b": 4.712, "c": 11.373}, "sites": [["Li", "2a", 0, 0.1918, 0], ["V", "2a", 0, 0.3599, 0.4009], ["V", "2a", 0, 0.416, 0.7009], ["O", "2a", 0, 0.0205, 0.4277], ["O", "2a", 0, 0.0791, 0.6944], ["O", "2a", 0, 0.4593, 0.2311], ["O", "2a", 0, 0.4949, 0.8761], ["O", "2a", 0, 0.5257, 0.5536]], "relaxed_in": "r²SCAN+U (U = 1 eV on V)", "starting_structure": "a calculated one from the Materials Project"}, "ground_state": {"method": "r²SCAN+U", "program": "dft", "energy_above_hull_meV_per_atom": 52, "magnetic_order": "antiferromagnetic"}, "notes_on_the_results": {"notes": ["Of the 7.63 that the ions add to the mean permittivity, 1.26 comes from the vibration at 171 cm⁻¹ (kinetic energy 88% Li and 11% O), 1.24 from that at 163 cm⁻¹ (52% O, 27% V and 21% Li) and 1.24 from that at 594 cm⁻¹ (77% O and 23% V). The lowest vibration that adds 0.1 or more is at 131 cm⁻¹ (67% Li, 21% O and 12% V), and adds 0.83. The polar vibrations' mean frequency, weighted by what each adds and taken over inverse squares, is 207 cm⁻¹. That leaves out those under 101 cm⁻¹, which together add only 0.07.", "The lowest optical vibration's kinetic energy is 46% V, 40% O and 15% Li, and the highest one's 74% O and 25% V.", "Where the gap without exact exchange is narrow or closed, as it is here, HSE06's electronic permittivity can be far off.", "For comparison, the crystal was relaxed again and calculated wholly in PBEsol, with a U of 2.4 eV on V. Its volume there is 0.2% larger. Its gap on the k-mesh is then 1.38 eV. That gives a mean electronic permittivity of 5.16 and a static one of 12.9, with the lowest vibration at 55 cm⁻¹. That relaxation, and any run in PBEsol with phonons or Berry phases, count in this record's times, but not in its values.", "The remaining notes are on the crystal's structure and ground state.", "The crystal lies 52 meV per atom above another structure of this formula, one from the Materials Project in space group Pnma."]}, "run_times": {"this_property": ["r²SCAN+U finite-difference Γ-point phonons with their ground state (32 atoms, 72 k-points, spin-polarised): 54 s on one H100 GPU.", "r²SCAN+U single point with Berry-phase polarisation (32 atoms, 196 k-points, spin-polarised): 3.5 min on 4 vCPUs (Intel Xeon 6975P-C).", "r²SCAN+U single point with Berry-phase polarisation, 41 runs (32 atoms, 196 k-points, spin-polarised): 72 s to 4.5 min each on 16 vCPUs, summing to 81 min.", "r²SCAN+U single point with Berry-phase polarisation, 7 runs (32 atoms, 196 k-points, spin-polarised): 7 s each on one H100 GPU, summing to 48 s.", "HSE06 single point (32 atoms, 20 k-points, spin-polarised): 15 min on 16 vCPUs (AMD EPYC).", "HSE06 DFPT permittivity and Born charges with their ground state (32 atoms, 20 k-points, further k-points of its own for the field's response, spin-polarised): 13 min on 32 vCPUs (AMD EPYC).", "PBEsol+U single point, 3 runs (32 atoms, spin-polarised): from 20 s (24 k-points) to 71 s (96 k-points) on 4 vCPUs, summing to 2.1 min.", "PBEsol+U search for the lowest filling of the orbitals (32 atoms, 8 k-points, spin-polarised, light settings): 15 s on 4 vCPUs (Intel Xeon 6975P-C).", "PBEsol+U relaxation (32 atoms, 24 k-points, spin-polarised, 7 steps): 88 s on 4 vCPUs (Intel Xeon 6975P-C).", "PBEsol+U single point with band energies, 3 runs (32 atoms, 96 k-points, spin-polarised): from 87 s (bands at 21 k-points) to 3.1 min (bands at 19 k-points) on 4 vCPUs (Intel Xeon), summing to 7.5 min.", "PBEsol+U DFPT Γ-point phonons, permittivity and Born charges with their ground state (32 atoms, 72 k-points, further k-points of its own for the field's response, spin-polarised): 8.0 min on 16 vCPUs (AMD EPYC).", "Together these used 36 vCPU-hours and 1.7 min of an H100."]}}